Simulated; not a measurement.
{"formula": "Ba3Ir3In", "space_group": "Cmcm", "property": "Mössbauer parameters", "of": {"nucleus": "193Ir"}, "method": {"name": "r²SCAN", "program": "dft", "known_error": "These runs use's own PAW data, which differ from the ground state's."}, "notes": ["Spin–orbit coupling is left out, which can move the gradients at and beside Ir and In. In our tests it moved some heavy elements' by next to nothing, and Bi's in Bi₂Se₃ by over half."], "caution": "Some of these results are doubtful; see the notes after them.", "structure": {"cell": {"a": 4.587, "b": 11.758, "c": 14.456}, "sites": [["Ba", "4c", 0, 0.0173, 0.25], ["Ba", "8f", 0, 0.2742, 0.6093], ["Ir", "4c", 0, 0.3413, 0.25], ["Ir", "8f", 0, 0.433, 0.0939], ["In", "4a", 0, 0, 0]], "relaxed_in": "r²SCAN", "starting_structure": "a calculated one from the Alexandria database"}, "values": {"sites": {"Ir1": {"isomer_shift_mm_per_s": 2.44, "quadrupole_splitting_mm_per_s": -1.19, "Vzz_1e21_V_per_m2": -7.46, "asymmetry": 0.45, "Vzz_axis": "along b"}, "Ir2": {"isomer_shift_mm_per_s": 1.18, "quadrupole_splitting_mm_per_s": 3.48, "Vzz_1e21_V_per_m2": 21.5, "asymmetry": 0.56, "Vzz_axis": "at 90° to its shortest bond (to Ir)"}}, "mean_isomer_shift_mm_per_s": 1.6}, "ground_state": {"method": "r²SCAN", "program": "dft", "energy_above_hull_meV_per_atom": 98, "magnetic_order": "none"}, "notes_on_the_results": {"notes": ["The parameters are for atoms at rest. Velocities are for the γ ray of 73 keV. The splitting has the sign of eQVzz, for the ground level's tabulated quadrupole moment Q of +751 mb (Stone, IAEA, INDC(NDS)-0833, 2021). A site's number counts its element's sites in the structure's order.", "At Ir1, a coarser mesh of k-points changes the quadrupole splitting by 0.06 mm/s.", "By Löwdin's projections in the DFT code, Ir1's d orbitals hold 8.05 electrons, and dxy + dx²−y² − (dxz + dyz)/2 − dz² is −0.15, with z along the axis of Vzz; Ir2's d orbitals hold 8.13 electrons, and dxy + dx²−y² − (dxz + dyz)/2 − dz² is −0.18, with z along the axis of Vzz. These counts move charge from anions to cations, so they compare only between sites with like neighbours, and to about 0.03 electron. A positive imbalance makes Vzz more positive, but uneven p orbitals, which aren't counted, often outweigh it.", "The isomer shift is against Ir metal, from the density at the nucleus by a straight line that is fitted to the measured shifts of 7 sites. So few sites make the known error itself unsure, and five of them are complex ions, which we calculated in salts of our own choice."]}, "run_times": {"this_property": ["r²SCAN single point with electric field gradients (14 atoms, 480 k-points): 1.9 min on 4 vCPUs (Intel Xeon).", "r²SCAN single point with electric field gradients on a coarser k-mesh as a check (14 atoms, 288 k-points): 87 s on 4 vCPUs (Intel Xeon).", "r²SCAN single point (14 atoms, 288 k-points): 31 s on 16 vCPUs (Intel Xeon).", "Together these used 22 vCPU-minutes."]}}